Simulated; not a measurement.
{"formula": "CaGeVO5", "space_group": "C2/c", "property": "lattice thermal conductivity", "of": {"temperature_K": 300}, "method": {"name": "harmonic phonons by finite displacements in r²SCAN+U", "program": "Our DFT code for the forces and phonopy 4.13 for the interpolation, with our own scripts for the force constants and sums", "known_error": "In our tests of r²SCAN, 11 of 136 crystals with a measured structure had an imaginary mode, and in 7 crystals whose lowest mode was at 20i to 73i cm⁻¹, VASP's lay within 9 cm⁻¹ of it."}, "notes": ["The remaining notes are on the crystal's structure and ground state.", "r²SCAN+U can choose the wrong magnetic order, or give one to a crystal that really has none.", "A U can give moments to a compound with one d electron that really has none, as it does the metal SrVO₃, and VO₂, whose ions really pair."], "caution": "Some of these results are doubtful; see the notes after them.", "structure": {"cell": {"a": 6.646, "b": 8.853, "c": 7.005, "beta": 113.39}, "sites": [["Ca", "4e", 0, 0.3284, 0.25], ["Ge", "4e", 0, 0.6831, 0.25], ["V", "4a", 0, 0, 0], ["O", "4e", 0, 0.0596, 0.25], ["O", "8f", 0.1081, 0.2069, 0.6053], ["O", "8f", 0.1898, 0.4426, 0.9208]], "relaxed_in": "r²SCAN+U (U = 1 eV on V)", "starting_structure": "a calculated one from the Alexandria database"}, "values": {"conductivity_W_per_m_K": null}, "ground_state": {"method": "r²SCAN+U", "program": "our DFT code", "energy_above_hull_meV_per_atom": 13, "magnetic_order": "antiferromagnetic"}, "notes_on_the_results": {"notes": ["No conductivity was calculated, since the Boltzmann equation needs every phonon to be real.", "There are imaginary modes at 3 of the 6 wavevectors that were calculated. The lowest calculated mode is 244i cm⁻¹ at Γ. It has 71% of its kinetic energy on V and 25% on O, and moves the atoms mostly along c. V moves furthest. So the crystal would distort at 0 K, unless zero-point motion prevents it. Heat can make such a structure stable, which harmonic phonons can't show."]}, "run_times": {"this_property": ["Our DFT code, r²SCAN+U single point, 122 runs (spin-polarised): from 50 s (32 atoms, 168 k-points) to 6.0 min (64 atoms, 84 k-points) on 16 vCPUs (AMD EPYC), summing to 6.5 h.", "Our DFT code, PBEsol+U single point, 2 runs (32 atoms, 24 k-points, spin-polarised): 19 to 23 s each on 4 vCPUs (AMD EPYC).", "Our DFT code, PBEsol+U single point, 2 runs (32 atoms, spin-polarised): 18 s (128 k-points) and 27 s (120 k-points) on 16 vCPUs (AMD EPYC).", "Our DFT code, PBEsol+U search for the lowest filling of the orbitals (32 atoms, 8 k-points, spin-polarised, light settings): 3.1 min on 4 vCPUs (AMD EPYC).", "Our DFT code, PBEsol+U relaxation (32 atoms, 48 k-points, spin-polarised, 6 steps): 19 s on 16 vCPUs (AMD EPYC).", "Our DFT code, PBEsol+U single point with band energies, 2 runs (32 atoms, 120 k-points, spin-polarised): 32 s (bands at 32 k-points) and 68 s (bands at 136 k-points) on 16 vCPUs (AMD EPYC).", "Our DFT code, PBEsol+U DFPT permittivity and Born charges with their ground state (32 atoms, 60 k-points, further k-points of its own for the field's response, spin-polarised): 2.9 min on 16 vCPUs (AMD EPYC).", "phonopy, phonon spectrum and thermal properties from given force constants (16 atoms): 11 s on 4 vCPUs (Intel Xeon).", "phonopy, phonon density of states from given force constants (16 atoms): 4 s on 4 vCPUs (Intel Xeon).", "Together these used 106 vCPU-hours."]}}